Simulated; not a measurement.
{"formula": "ErB2C2", "space_group": "P4/mbm", "property": "surface energy and work function", "of": {"face": "(1 0 0)", "termination": "half a plane of Er, with B at 0.72 Å beneath it as cut"}, "method": {"name": "r²SCAN on a slab", "program": "our DFT code", "known_error": "In our r²SCAN tests, work functions were 0.2 eV too low on average and up to 0.7 (37 faces of 16 crystals), and five elements' mean surface energies within 21% of measurement; compounds' are untested."}, "notes": ["The surface stress is rough: in our test on one face of a metal, it went from 0.8 to 1.9 N/m with the mesh and the thickness.", "The cut leaves half of one plane on each side, and a face that ends in a whole plane can have very different values.", "The cut breaks 21.5 Er–B (2.71 Å), 21.5 Er–C (2.65 Å), 10.7 B–C (1.59 Å) and 5.4 B–B (2.05 Å) bonds per nm², for the two new faces together.", "The slab is bare and stoichiometric. A learned potential (PET-OMat) chose its cut and starting positions, from which r²SCAN relaxed it. A reconstruction may have been missed, and no other thickness was tried.", "The remaining notes are on the crystal's structure and ground state.", "Er is calculated as trivalent, with its 4f electrons held in the core, so their moment and levels are left out. Its PAW file is pslibrary's, regenerated with an added f projector that was set by agreement with VASP."], "values": {"surface_energy_J_per_m2": 2.39, "work_function_eV": 2.33, "tensile_surface_stress_averaged_over_directions_N_per_m": 0.1, "outer_atoms_move_out_from_slab_middle_A": {"Er": -0.22}}, "structure": {"cell": {"a": 5.317, "c": 3.503}, "sites": [["Er", "2a", 0, 0, 0], ["B", "4h", 0.136, 0.636, 0.5], ["C", "4h", 0.3375, 0.8375, 0.5]], "relaxed_in": "r²SCAN", "starting_structure": "a measured one from the Crystallography Open Database", "slab": {"atoms": 60, "thickness_A": 15.9, "surface_cell": {"a": 5.32, "b": 7.01, "gamma": 90.0}}}, "ground_state": {"method": "r²SCAN", "program": "our DFT code", "energy_above_hull_meV_per_atom": 0, "magnetic_order_without_4f_moments": "none"}, "notes_on_the_results": {"notes": ["Another cut of this face gives 2.49 J/m², as the mean of its two sides."]}, "run_times": {"this_property": ["The learned potential PET-OMat, first guess at the structure, which DFT may not use (10 atoms): 9 s on 4 vCPUs (AMD EPYC).", "The learned potential PET-OMat, screening and relaxations of candidate slabs, 3 runs (at most 112 atoms): from 90 s (1 face) to 5.7 min (12 faces) on 16 vCPUs (AMD EPYC), summing to 9.1 min.", "Our DFT code, r²SCAN relaxation in a fixed cell, 6 runs (cell with vacuum): from 16 s (30 atoms, 49 k-points, 5 steps) to 2.8 min (80 atoms, 24 k-points, 8 steps) on 16 vCPUs (Intel Xeon), summing to 6.8 min.", "Our DFT code, r²SCAN single point, 12 runs: from 6 s (10 atoms, 2,299 k-points) to 2.6 min (80 atoms, 54 k-points, cell with vacuum) on 16 vCPUs, summing to 9.8 min.", "Together these used 6.9 vCPU-hours.", "These runs were for 6 cuts of its faces together."]}}